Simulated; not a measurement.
{"material": "amorphous SiO₂/largely crystalline HfO₂ with an oxide layer of 75% Sn and 25% Na", "family": "dipole layers between amorphous silica and largely crystalline hafnia", "design": {"dopant": "Na", "codopant": "Sn", "share": 75}, "added_cations_1e14_per_cm2": {"Na": 1.81, "Sn": 5.44}, "method": "Learned potentials made this structure. NEP89 quenched the two films, and PET-MAD relaxed them, and then, with every mass set to 25 u, melted the middle of the stack at 5000 K, held it at 3200 K for 4.5 ps, cooled it to 1400 K in 9 ps and then to 100 K, and relaxed it. r²SCAN at 500 eV (PAW, Γ point, dipole correction) then relaxed it for up to 12 steps, towards 0.12 eV/Å. Atoms tagged 0 stayed where the potentials put them, and those tagged 2 moved as one body. The undoped stacks' and crystalline oxides' values were calculated beforehand in the DFT code, with the same PAW files. A threshold shift is the vacuum step of a blank, which is the same stack with a layer of HfO₂, less this stack's.", "check_against_measurements": "This method missed its check: for six elements, differences between mean shifts were 0.32 V off, where 0.25 was allowed and predicting no change gives 0.44. That supports a large change's direction, and not its size. The other quantities are unchecked. No measured shift was compared for Na. No measured shift was compared for Sn.", "limits": "There is no silicon channel, gate metal or fixed charge, and the layer was put at the interface by hand. The potentials have no explicit long-range electrostatics. PET-MAD's energies favour large dipoles more than r²SCAN's do, so it probably exaggerates differences between layers. The slab's free faces can set its gap. The melt's height is fixed by an assumed volume for each oxide, which the added thickness mostly repeats.", "note": "This is one small glass. Its step scatters from glass to glass by 0.6 to 1.2 V, depending on the layer, so only the mean of many is a prediction. A state's shares are as the DFT code divides it among the atoms, and another division would give other shares.", "zero_of_the_shifts": "The blank only adds HfO₂ to HfO₂, which should shift nothing, yet its vacuum step lies 0.26 ± 0.05 V from that of the stack with no layer, for an unknown cause. So the zero of these shifts is unsure by about that much, and those from the blank were mostly more negative than the measured ones.", "threshold_shift_of_all_cells_V": {"mean": -0.454, "standard_error": 0.077, "cells": 123, "mean_from_the_stack_with_no_layer": -0.196}, "r2SCAN": {"vacuum_step_hafnia_less_silica_eV": -2.018, "slab_gap_eV": 3.429, "highest_filled_state_shares": {"O": 0.96, "Si": 0.03, "Hf": 0.01, "Sn": 0.01, "Na": 0.0}, "lowest_empty_state_shares": {"O": 0.58, "Si": 0.03, "Hf": 0.08, "Sn": 0.3, "Na": 0.01}, "threshold_shift_V": 1.052, "largest_force_left_eV_per_angstrom": 0.922, "dopants": {"Na": {"effective_coordination_number": 5.66, "oxygen_bond_angstrom": 2.5, "share_of_its_oxygens_on_Si": 0.36, "share_of_its_oxygens_on_Hf": 0.55}, "Sn": {"effective_coordination_number": 4.74, "oxygen_bond_angstrom": 2.002, "share_of_its_oxygens_on_Si": 0.46, "share_of_its_oxygens_on_Hf": 0.54}}, "Si_O_Si_bridges": 41, "oxygens_on_one_Si": 14, "O_O_bonds": 0}, "HSE06_on_that_structure": {"vacuum_step_hafnia_less_silica_eV": -2.112, "slab_gap_eV": 4.572}, "structure_from_the_learned_potentials": {"cell_angstrom": [10.5, 10.5, 29.0], "elements": "O Si Si Si O O O Si O O O O O O O Si O O Si Si O O Si O O Si O O Si O Si O Si O Si O O O Si O O O O O Si Si O O O Si O O O O Si O O Si O O O O O Si O Si O Si Si Si O O O O Hf O O O Hf Hf O Hf O Hf Hf O O Hf O O O O Hf O O O O Hf Hf O O O Hf O O Hf O O O O Hf O Hf Hf O O Hf Hf Hf O O O O O O O O O Hf O O Hf Hf Hf Hf O O O O Hf O O O O Sn O O Sn O O Sn Sn O O O O O Na Sn Sn Na O O O O", "tags": "000101011001010100111011011100010111100000010000100101010111101011000101121212111112222212121112122222221121222112121211212212111121221211222111111111111111111111111", "positions_angstrom": [[7.743, 0.365, 5.649], [9.655, 6.299, 8.268], [7.18, 1.645, 6.524], [8.474, 6.506, 11.222], [1.966, 5.513, 5.851], [2.837, 3.621, 9.878], [10.245, 7.582, 7.483], [2.36, 9.884, 10.354], [0.801, 10.194, 10.772], [6.762, 8.245, 5.454], [7.498, 1.3, 8.102], [9.276, 1.411, 10.327], [8.402, 5.485, 7.617], [6.348, 9.258, 18.188], [0.429, 5.288, 8.189], [8.285, 7.773, 13.795], [3.124, 0.401, 6.875], [3.268, 7.054, 7.613], [0.08, 3.91, 15.082], [2.73, 2.369, 10.926], [6.933, 6.431, 10.776], [9.973, 4.476, 5.897], [5.381, 6.22, 11.169], [4.93, 7.346, 12.272], [5.882, 6.712, 7.442], [8.078, 4.932, 13.67], [8.64, 7.812, 12.2], [7.311, 10.231, 10.217], [1.796, 0.036, 7.745], [5.55, 1.588, 6.324], [4.544, 6.226, 8.2], [2.448, 7.252, 13.27], [3.195, 3.532, 8.292], [9.336, 6.604, 9.841], [10.083, 1.132, 16.0], [0.263, 1.439, 17.491], [6.979, 3.794, 13.59], [1.057, 1.199, 8.64], [6.973, 10.341, 8.651], [4.412, 6.795, 5.315], [4.245, 4.676, 7.818], [9.366, 8.758, 5.463], [4.045, 2.17, 8.4], [5.088, 4.76, 11.716], [7.913, 9.271, 6.044], [8.308, 4.665, 6.22], [7.144, 5.593, 5.416], [2.264, 9.379, 8.791], [3.05, 8.863, 11.358], [2.872, 6.86, 6.036], [5.365, 10.351, 8.293], [4.589, 6.492, 9.776], [7.734, 9.245, 7.692], [3.149, 0.82, 10.476], [6.051, 6.814, 5.83], [1.109, 2.245, 11.139], [7.751, 3.126, 6.194], [7.877, 1.021, 11.108], [1.569, 7.341, 16.185], [0.278, 10.294, 15.406], [7.436, 6.389, 14.112], [1.903, 3.441, 7.28], [8.811, 5.23, 12.214], [0.908, 4.65, 6.757], [10.499, 2.288, 14.948], [3.634, 8.208, 12.724], [0.64, 10.018, 6.774], [0.274, 8.526, 6.283], [4.538, 0.976, 7.442], [0.35, 1.158, 10.179], [1.712, 7.989, 5.645], [8.216, 0.648, 12.652], [5.935, 6.105, 18.135], [2.198, 5.798, 21.864], [9.805, 2.147, 19.462], [10.172, 2.303, 21.657], [8.738, 3.956, 19.894], [2.199, 9.299, 21.867], [4.488, 2.296, 19.58], [4.631, 5.804, 19.65], [5.763, 2.234, 18.039], [7.177, 4.064, 18.223], [8.85, 7.544, 19.916], [3.665, 9.297, 23.264], [6.329, 0.554, 22.162], [7.445, 2.306, 21.865], [4.917, 5.804, 21.68], [6.329, 7.552, 22.162], [9.093, 4.505, 14.89], [4.96, 0.551, 23.637], [3.93, 9.379, 13.83], [7.775, 4.054, 23.681], [10.054, 9.29, 19.516], [3.468, 4.14, 19.767], [0.788, 3.632, 19.713], [7.442, 9.304, 21.867], [0.995, 7.872, 20.054], [3.665, 2.297, 23.264], [8.922, 2.303, 23.245], [10.214, 7.553, 23.612], [7.774, 0.556, 23.68], [10.17, 5.802, 21.657], [3.664, 5.798, 23.262], [4.917, 9.303, 21.681], [6.001, 0.591, 19.976], [2.23, 0.476, 17.914], [2.517, 7.547, 23.68], [6.005, 4.088, 19.938], [2.517, 4.048, 23.68], [4.96, 7.549, 23.637], [1.085, 0.548, 22.145], [6.264, 4.269, 16.432], [2.145, 7.543, 18.387], [1.085, 4.048, 22.142], [3.496, 0.467, 19.546], [2.516, 0.547, 23.685], [5.004, 5.774, 16.276], [8.922, 5.802, 23.244], [1.984, 4.189, 18.189], [8.413, 5.737, 18.03], [10.215, 4.049, 23.613], [3.387, 5.807, 17.793], [10.212, 0.552, 23.613], [4.96, 4.051, 23.638], [3.08, 0.486, 16.084], [4.918, 2.304, 21.681], [6.113, 7.584, 20.1], [5.995, 0.216, 16.089], [4.824, 9.319, 19.563], [3.594, 7.556, 19.801], [2.2, 2.296, 21.866], [7.431, 7.535, 18.478], [1.084, 7.549, 22.142], [8.921, 9.302, 23.245], [7.108, 0.709, 17.929], [7.444, 5.803, 21.865], [2.945, 2.408, 18.002], [3.604, 4.963, 15.181], [7.775, 7.552, 23.679], [6.329, 4.053, 22.163], [10.17, 9.302, 21.657], [0.861, 5.934, 18.546], [0.728, 0.546, 19.939], [8.329, 2.433, 18.01], [7.172, 0.468, 14.34], [8.997, 8.608, 17.566], [3.574, 2.589, 12.283], [5.59, 2.984, 12.41], [8.447, 0.861, 15.995], [3.568, 9.123, 17.786], [10.395, 8.515, 16.137], [4.405, 9.491, 15.808], [0.972, 4.602, 13.919], [0.953, 9.228, 17.906], [7.466, 9.013, 14.389], [9.718, 7.576, 14.579], [8.675, 0.308, 19.308], [4.78, 2.385, 15.884], [2.039, 6.026, 14.684], [9.719, 5.666, 19.629], [2.559, 0.93, 13.749], [5.082, 7.657, 15.836], [5.57, 1.523, 13.826], [0.862, 4.229, 16.479], [6.746, 2.173, 11.024]]}, "structure_after_r2SCAN": {"cell_angstrom": [10.5, 10.5, 29.0], "elements": "O Si Si Si O O O Si O O O O O O O Si O O Si Si O O Si O O Si O O Si O Si O Si O Si O O O Si O O O O O Si Si O O O Si O O O O Si O O Si O O O O O Si O Si O Si Si Si O O O O Hf O O O Hf Hf O Hf O Hf Hf O O Hf O O O O Hf O O O O Hf Hf O O O Hf O O Hf O O O O Hf O Hf Hf O O Hf Hf Hf O O O O O O O O O Hf O O Hf Hf Hf Hf O O O O Hf O O O O Sn O O Sn O O Sn Sn O O O O O Na Sn Sn Na O O O O", "tags": "000101011001010100111011011100010111100000010000100101010111101011000101121212111112222212121112122222221121222112121211212212111121221211222111111111111111111111111", "positions_angstrom": [[7.743, 0.365, 5.649], [9.655, 6.299, 8.268], [7.18, 1.645, 6.524], [8.481, 6.491, 11.123], [1.966, 5.513, 5.851], [2.84, 3.622, 9.879], [10.245, 7.582, 7.483], [2.399, 9.864, 10.34], [0.851, 10.192, 10.799], [6.762, 8.245, 5.454], [7.498, 1.3, 8.102], [9.325, 1.416, 10.245], [8.402, 5.485, 7.617], [6.619, 9.168, 17.833], [0.429, 5.288, 8.189], [8.274, 7.771, 13.681], [3.124, 0.401, 6.875], [3.268, 7.054, 7.613], [0.436, 3.853, 14.718], [2.756, 2.367, 10.922], [6.992, 6.182, 10.636], [9.973, 4.476, 5.897], [5.453, 6.169, 11.104], [5.166, 7.373, 12.158], [5.882, 6.712, 7.442], [8.314, 4.86, 13.555], [8.432, 7.808, 12.078], [7.331, 10.23, 10.21], [1.796, 0.036, 7.745], [5.55, 1.588, 6.324], [4.544, 6.226, 8.2], [2.734, 7.17, 13.158], [3.195, 3.532, 8.292], [9.385, 6.673, 9.817], [10.336, 1.075, 15.621], [0.516, 1.372, 17.108], [7.171, 3.794, 13.368], [1.057, 1.199, 8.64], [6.973, 10.341, 8.651], [4.412, 6.795, 5.315], [4.245, 4.676, 7.818], [9.366, 8.758, 5.463], [4.045, 2.17, 8.4], [5.124, 4.773, 11.768], [7.913, 9.271, 6.044], [8.308, 4.665, 6.22], [7.144, 5.593, 5.416], [2.264, 9.379, 8.791], [3.137, 8.781, 11.224], [2.872, 6.86, 6.036], [5.365, 10.351, 8.293], [4.592, 6.461, 9.776], [7.734, 9.245, 7.692], [3.17, 0.806, 10.49], [6.051, 6.814, 5.83], [1.141, 2.227, 11.161], [7.751, 3.126, 6.194], [7.938, 1.038, 11.018], [1.798, 7.225, 15.858], [0.494, 10.222, 14.994], [7.514, 6.284, 14.147], [1.903, 3.441, 7.28], [8.999, 5.319, 12.153], [0.908, 4.65, 6.757], [10.792, 2.233, 14.577], [3.821, 8.193, 12.56], [0.64, 10.018, 6.774], [0.274, 8.526, 6.283], [4.538, 0.976, 7.442], [0.394, 1.149, 10.179], [1.712, 7.989, 5.645], [8.349, 0.662, 12.54], [6.185, 6.125, 17.501], [2.505, 5.721, 21.448], [10.11, 2.067, 19.086], [10.478, 2.226, 21.242], [9.054, 3.89, 19.502], [2.506, 9.222, 21.451], [4.754, 2.252, 19.203], [4.964, 5.766, 19.157], [6.052, 2.229, 17.705], [7.505, 3.957, 17.842], [9.118, 7.476, 19.541], [3.972, 9.22, 22.849], [6.636, 0.478, 21.747], [7.752, 2.229, 21.45], [5.224, 5.727, 21.265], [6.636, 7.476, 21.747], [9.428, 4.452, 14.655], [5.267, 0.474, 23.222], [4.094, 9.446, 13.56], [8.082, 3.978, 23.266], [10.318, 9.202, 19.116], [3.796, 4.083, 19.412], [1.1, 3.552, 19.363], [7.749, 9.227, 21.452], [1.278, 7.798, 19.649], [3.972, 2.22, 22.849], [9.229, 2.226, 22.83], [10.521, 7.476, 23.196], [8.081, 0.479, 23.264], [10.477, 5.725, 21.242], [3.971, 5.721, 22.847], [5.224, 9.226, 21.266], [6.316, 0.52, 19.571], [2.472, 0.427, 17.628], [2.824, 7.47, 23.265], [6.326, 4.101, 19.53], [2.824, 3.971, 23.265], [5.267, 7.472, 23.222], [1.392, 0.471, 21.73], [6.73, 4.134, 16.025], [2.434, 7.454, 18.01], [1.392, 3.971, 21.727], [3.807, 0.412, 19.213], [2.823, 0.47, 23.27], [5.8, 5.78, 15.454], [9.229, 5.725, 22.829], [2.323, 4.155, 17.872], [8.692, 5.668, 17.64], [10.522, 3.972, 23.198], [3.583, 5.768, 17.525], [10.519, 0.476, 23.197], [5.267, 3.974, 23.223], [3.23, 0.434, 15.787], [5.225, 2.228, 21.266], [6.408, 7.422, 19.669], [6.158, 0.207, 15.893], [5.078, 9.23, 19.172], [3.895, 7.496, 19.438], [2.506, 2.22, 21.451], [7.702, 7.461, 18.063], [1.391, 7.472, 21.727], [9.228, 9.225, 22.83], [7.352, 0.649, 17.67], [7.751, 5.726, 21.45], [3.22, 2.346, 17.662], [4.114, 4.802, 14.977], [8.082, 7.475, 23.264], [6.636, 3.976, 21.748], [10.477, 9.226, 21.242], [1.088, 5.846, 18.163], [1.056, 0.467, 19.522], [8.614, 2.321, 17.684], [7.296, 0.465, 14.186], [9.262, 8.56, 17.195], [3.634, 2.586, 12.254], [5.648, 2.964, 12.314], [8.705, 0.813, 15.667], [3.797, 9.09, 17.472], [10.685, 8.444, 15.777], [4.576, 9.46, 15.507], [1.329, 4.573, 13.585], [1.204, 9.162, 17.501], [7.417, 8.971, 14.264], [9.739, 7.578, 14.337], [8.98, 0.238, 18.996], [4.842, 2.42, 15.669], [2.513, 5.829, 14.515], [9.974, 5.616, 19.245], [2.507, 0.796, 13.568], [5.086, 7.586, 15.412], [5.713, 1.528, 13.69], [1.306, 4.167, 16.068], [6.825, 2.206, 10.925]]}, "run_times": ["melt and quench of 2 cells with the learned potential PET-MAD, 64 runs (165 atoms): 2,116 to 9,102 s each on 4 vCPUs (AMD EPYC, Intel Xeon).", "r²SCAN relaxation, 128 runs (165 atoms): 138 to 1,027 s each on 16 vCPUs (AMD EPYC, Intel Xeon).", "HSE06 single point, 4 runs (165 atoms): 750 to 912 s each on 16 vCPUs (Intel Xeon)."]}